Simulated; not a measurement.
{"formula": "MgGa2TeSe3", "space_group": "P1", "property": "large polarons", "method": {"name": "r²SCAN+rVV10, by Fröhlich's model and Feynman's solution of it, from the band masses, the Born charges and the vibrations at Γ, with the response to a field in r²SCAN", "program": "dft", "known_error": "In our tests on six simple semiconductors and halides, the electrons' coupling lay within 20% of the value that follows from measurements in five (listed by Devreese, arXiv:cond-mat/0004497) and was half of it in CuCl (whose measured phonon we took from memory), and holes, edges of d or f bands and compounds of Pb, Bi or Po weren't tested."}, "notes": ["Spin–orbit coupling is left out. Where an edge is made of the levels of Te or Se, other than s levels, it can change that carrier's mass severalfold, and the other values change with the mass.", "Masses are in electron masses, at the polar phonons' energy from each band edge, and α is the Fröhlich coupling. The model leaves out short-range forces, which can trap a carrier whatever its α.", "The remaining notes are on the crystal's structure and ground state.", "The gap in r²SCAN+rVV10 is typically 20 to 30% too narrow, by our tests.", "With spin–orbit coupling a gap in r²SCAN+rVV10 is usually too narrow, so it needn't be nearer the real one than the gap without."], "values": {"electron_frohlich_coupling": 0.47, "electron_polaron_binding_meV": 15, "electron_polaron_mass_m_e": 0.23, "hole_frohlich_coupling": 1.01, "hole_polaron_binding_meV": 31, "hole_polaron_mass_m_e": 0.84, "mean_longitudinal_polar_phonon_meV": 31}, "structure": {"cell": {"a": 5.793, "b": 5.902, "c": 6.788, "alpha": 114.2, "beta": 114.46, "gamma": 91.08}, "sites": [["Mg", "1a", 0, 0, 0], ["Ga", "1a", 0.2162, 0.741, 0.4792], ["Ga", "1a", 0.4719, 0.5121, 0.9875], ["Te", "1a", 0.5948, 0.1405, 0.7038], ["Se", "1a", 0.0963, 0.6036, 0.7213], ["Se", "1a", 0.3761, 0.402, 0.2564], ["Se", "1a", 0.8447, 0.8723, 0.2533]], "relaxed_in": "r²SCAN+rVV10", "starting_structure": "a calculated one from the Open Quantum Materials Database"}, "ground_state": {"method": "r²SCAN+rVV10", "program": "dft", "energy_above_hull_meV_per_atom": 23, "magnetic_order": "none"}, "notes_on_the_results": {"notes": ["ε∞ is 6.39 and ε₀ is 9.21, and 1/ε∞ − 1/ε₀, as a mean over directions, is 0.0479. The longitudinal polar modes that screen most lie between 14 and 38 meV.", "Electrons, at Γ: the conductivity mass is 0.21, and α uses ⟨√m⟩² = 0.21. Summed over the polar modes, α is 0.47, and with a mean phonon of 31 meV the length √(ħ/2mω) is 24.3 Å. The polaron is bound by 14.5 meV, and its mass is 0.23.", "Holes, at Γ: the conductivity mass is 0.62, and α uses ⟨√m⟩² = 0.93. Summed over the polar modes, α is 1.01, and with a mean phonon of 30 meV the length √(ħ/2mω) is 11.6 Å. The polaron is bound by 31.3 meV, and its mass is 0.84. With the band's anisotropy, the coupling adds to the polaron's mass, to first order, as α = 1.72 would in a round band. By direction and band, the masses run from about 0.15 to 5.4 or more, so one mass stands for them only roughly. The band is no ellipsoid, and by a rough estimate its warping could change the polaron's mass by a tenth to a fifth.", "Each band within 0.12 eV of an edge is calculated out to 0.4 Å⁻¹ from it, and interpolated smoothly between the calculated directions. The conductivity mass is from the carriers' mean squared speed in those bands, by Boltzmann's weights. Their kT is set to two fifths of the phonons' energy, so that a parabolic band's current would be carried at that energy.", "For the coupling and the range of masses, a band is taken as a parabola in each direction, which understates α and the polaron's mass where it flattens further out. Where it doesn't reach the phonons' energy, the parabola is fitted where it comes nearest to that, and is rough. In the coupling, a split-off band counts by its Boltzmann factor at 300 K, or is left out if it's over 0.04 eV away and flat in some direction. A polaron's mass is the conductivity mass times the factor that Feynman's whole solution gives for the ellipsoid that best fits its band."]}, "run_times": {"this_property": ["r²SCAN+rVV10 finite-difference Γ-point phonons with their ground state (7 atoms, 100 k-points): 3.7 min on 16 vCPUs (Intel Xeon).", "r²SCAN DFPT permittivity and Born charges with their ground state (7 atoms, 100 k-points, further k-points of its own for the field's response): 68 s on 16 vCPUs (AMD EPYC).", "r²SCAN+rVV10 single point with band energies (7 atoms, 4×4×4 k-mesh, bands at 189 k-points): 27 s on 16 vCPUs (Intel Xeon).", "r²SCAN+rVV10 single point with band energies, 3 runs (7 atoms, 4×4×4 k-mesh, bands at 15 k-points): 25 to 31 s each on 4 vCPUs (Intel Xeon), summing to 82 s.", "r²SCAN+rVV10 single point with band energies (7 atoms, 4×4×4 k-mesh, bands at 190 k-points): 31 s on 4 vCPUs (Intel Xeon).", "Together these used 92 vCPU-minutes."]}}